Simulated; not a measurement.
{"formula": "HfVGe", "space_group": "P4/nmm", "property": "electric field gradients and quadrupole couplings", "method": {"name": "r²SCAN", "program": "dft", "known_error": "In our tests on 74 crystals, none a known magnet or with a U, 83 quadrupole couplings lay typically 10% from the measured ones, but small ones can be far off, and in four salts with nearly degenerate d orbitals Fe's Mössbauer splittings were mostly 1.6 to 3 times too large."}, "notes": ["The gradients are for atoms at rest. Vzz is the tensor's principal value of largest size. A coupling is the size of eQVzz/h, for the isotope's tabulated quadrupole moment Q (Stone, IAEA, INDC(NDS)-0833, 2021).", "Spin–orbit coupling is left out, which can move the gradients at and beside Hf. In our tests it moved some heavy elements' by next to nothing, and Bi's in Bi₂Se₃ by over half.", "The gradients are those of the magnetic state, whose order, uneven filling of the orbitals or slight distortion can give a site a gradient or an asymmetry that the structure's symmetry forbids. Where it makes a site's atoms differ, the largest is given. An NQR line leaves out the hyperfine field of that order, which would split it."], "caution": "Some of these results are doubtful; see the notes after them.", "values": {"sites": {"Hf": {"Vzz_1e21_V_per_m2": -8.82, "asymmetry": 0.0, "isotope": "177Hf", "quadrupole_coupling_size_MHz": 718, "highest_NQR_line_MHz": 154}, "V": {"Vzz_1e21_V_per_m2": 0.44, "asymmetry": 0.0, "Vzz_axis": "along c", "isotope": "51V", "quadrupole_coupling_size_MHz": 0.557, "highest_NQR_line_MHz": 0.119}, "Ge": {"Vzz_1e21_V_per_m2": -0.37, "asymmetry": 0.0, "isotope": "73Ge", "quadrupole_coupling_size_MHz": 1.77, "highest_NQR_line_MHz": 0.294}}}, "structure": {"origin_choice": 2, "cell": {"a": 3.691, "c": 7.26}, "sites": [["Hf", "2c", 0.25, 0.25, 0.3622], ["V", "2a", 0.75, 0.25, 0], ["Ge", "2c", 0.25, 0.25, 0.7495]], "relaxed_in": "r²SCAN", "starting_structure": "a calculated one from the Open Quantum Materials Database"}, "ground_state": {"method": "r²SCAN", "program": "dft", "energy_above_hull_meV_per_atom": 0, "magnetic_order": "antiferromagnetic", "kind_of_order_is_decided_in_this_method": false}, "notes_on_the_results": {"notes": ["By Löwdin's projections, V's d orbitals hold 3.99 electrons, and dxy + dx²−y² − (dxz + dyz)/2 − dz² is +0.08, with z along the axis of Vzz. These counts move charge from anions to cations, so they compare only between sites with like neighbours, and to about 0.03 electron. A positive imbalance makes Vzz more positive, but uneven p orbitals, which aren't counted, often outweigh it.", "At Hf and Ge, a coarser mesh of k-points may change the gradient by up to a quarter, or by 0.04 × 10²¹ V/m² where it is small.", "The remaining notes are on the crystal's structure and ground state.", "The magnetic order is undecided, since the lowest states are too close to rank with confidence. Only some starts reach its moments, and DFT often gives such a metal moments that the real one lacks, so this one's may not be real."]}, "run_times": {"this_property": ["r²SCAN single point with electric field gradients, 2 runs (12 atoms, spin-polarised): 23 s (484 k-points) and 68 s (864 k-points) on 16 vCPUs.", "r²SCAN single point (12 atoms, 484 k-points, spin-polarised): 19 s on 16 vCPUs (AMD EPYC).", "Together these used 29 vCPU-minutes."]}}